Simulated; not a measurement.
{"formula": "ThTaN3", "space_group": "Pm-3m", "property": "elastic stiffness", "method": {"name": "r²SCAN, from the stresses under strains of about 1% with the atoms relaxed, at 0 K", "program": "dft", "known_error": "In our tests of r²SCAN on semiconductors and insulators without moments, the bulk modulus was typically 6% from the measured one (167 crystals), and the shear modulus 4%, mostly too high (57). The strained cells have tetrahedra with Blöchl's correction."}, "notes": ["The constants are the independent ones, in Voigt's notation.", "The first three moduli are a polycrystal's, as Hill's means of Reuss's and Voigt's bounds, and they give the sound speeds and the Debye temperature. The hydrostatic bulk modulus is a single crystal's, in the limit of zero pressure. The minimum conductivity is Cahill's estimate of what vibrations alone would carry in the same solid fully disordered, at high temperature, and isn't the crystal's.", "An elastically stable crystal can still have unstable vibrations.", "The values leave out spin–orbit coupling.", "The remaining notes are on the crystal's structure and ground state.", "A real form can lie above another if it is made at high pressure or temperature. DFT can also misrank two forms, as r²SCAN puts rutile above anatase, and hcp Co above bcc.", "The ground state's two gaps alone don't show whether spin–orbit coupling has inverted the bands.", "With spin–orbit coupling a gap in r²SCAN is usually too narrow, unless the bands are inverted, so it needn't be nearer the real one than the gap without."], "caution": "The crystal's structure or ground state is in some doubt; see the notes after the results.", "structure": {"cell": {"a": 4.044}, "sites": [["Th", "1a", 0, 0, 0], ["Ta", "1b", 0.5, 0.5, 0.5], ["N", "3c", 0, 0.5, 0.5]], "relaxed_in": "r²SCAN", "starting_structure": "a calculated one from the Materials Project"}, "values": {"bulk_modulus_GPa": 259, "shear_modulus_GPa": 151, "young_modulus_GPa": 379, "poisson_ratio": 0.26, "elastically_stable": true, "elastic_constants_GPa": {"C11": 521, "C12": 128, "C44": 126}, "density_g_per_cm3": 11.4, "hydrostatic_bulk_modulus_GPa": 259, "bulk_modulus_bounds_GPa": [259, 259], "shear_modulus_bounds_GPa": [147, 154], "universal_anisotropy_index": 0.24, "bulk_over_shear_modulus": 1.72, "young_moduli_along_x_y_z_GPa": [471, 471, 471], "linear_compressibilities_along_x_y_z_per_TPa": [1.29, 1.29, 1.29], "longitudinal_sound_speed_km_per_s": 6.35, "transverse_sound_speed_km_per_s": 3.64, "mean_sound_speed_km_per_s": 4.04, "debye_temperature_K": 508, "minimum_lattice_thermal_conductivity_W_per_m_K": 1.4}, "ground_state": {"method": "r²SCAN", "program": "dft", "energy_above_hull_meV_per_atom": 227, "magnetic_order": "none"}, "notes_on_the_results": {"notes": ["The remaining notes are on the crystal's structure and ground state.", "The crystal lies 227 meV per atom above another structure of this formula, one from the Materials Project in space group Pnma.", "In r²SCAN, a gap as narrow as this crystal's is often half the real one, or less."]}, "run_times": {"this_property": ["r²SCAN relaxation in a fixed cell for the elastic constants, 2 runs (5 atoms, 17×17×17 k-mesh, 1 step): 11 s each on 16 vCPUs (AMD EPYC)."]}}